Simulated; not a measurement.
{"formula": "CoRh5Ir2", "space_group": "I4/mmm", "property": "band gap", "method": {"name": "HSE06, without phonons or spin–orbit coupling", "program": "dft", "known_error": "In our tests HSE06 closed several narrow gaps, of up to 0.3 eV, and an optical one of 0.75 eV. A zero can also be false where the real crystal has a lower symmetry."}, "notes": ["The remaining notes are on the crystal's structure and ground state.", "r²SCAN puts the magnetic metals Cr, Fe and Co too low in energy beside many of their compounds, so one that has been made can seem unstable, most of all where that element is among its competing phases.", "r²SCAN can give a metal moments that are too large, or that the real one lacks, and can choose the wrong order."], "values": {"band_gap_eV": 0.0}, "structure": {"cell": {"a": 3.797, "c": 15.084}, "sites": [["Co", "2a", 0, 0, 0], ["Rh", "2b", 0, 0, 0.5], ["Rh", "8g", 0, 0.5, 0.1238], ["Ir", "4e", 0, 0, 0.2493]], "relaxed_in": "r²SCAN", "starting_structure": "a calculated one from the Alexandria database"}, "ground_state": {"method": "r²SCAN", "program": "dft", "energy_above_hull_meV_per_atom": 38, "band_gap_eV": 0.0, "band_gap_with_spin_orbit_eV": 0.0, "magnetic_order": "antiferromagnetic"}, "run_times": {"this_property": ["HSE06 single point with band energies (16 atoms, 80 k-points, bands at 14 k-points, spin-polarised): 4.1 min on 16 vCPUs (AMD EPYC).", "HSE06 single point (16 atoms, 80 k-points, spin-polarised): 2.2 min on 16 vCPUs (AMD EPYC).", "Together these used 1.7 vCPU-hours."]}}